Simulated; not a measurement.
{"title": "The residual resistivity of Al2La (C15) with La on sites of Al, 5.9 for each 100 of all its sites, which is 9% of its Al sites", "composition, at.%": {"La": 39.2, "Al": 60.8}, "the perfect crystal": "Al2La (C15), Fd-3m (227)", "series": ["The residual resistivity of Al2La (C15) with La on sites of Al", "The residual resistivity of Al2La (C15) with defects, about 6 for each 100 of all the crystal's sites", "The residual resistivity of aluminides with the other element on sites of Al, about 6 for each 100 of all the crystal's sites"], "method": "The Kubo–Greenwood formula, summed by our own script on the levels and velocities of plane-wave PAW DFT in VASP 6.6.1, in r²SCAN, PBEsol and LDA, all on structures that PBEsol relaxed at 400 eV on 2×2×2 k-points. Each method has one self-consistent run on each cell, on 8 other inequivalent k-points, at 400 eV, with a Gaussian smearing of 0.1 eV and the PBE PAW datasets Al and La. The runs have no spin, and no moments were tried. A periodic cell conducts perfectly by itself, so each one's conductivity, as a mean over directions, was summed with an added scattering rate η of 0.1 to 0.5 eV (a Lorentzian's half width), and fitted to 1/(ρ + aη) + cη. The result is the cells' mean ρ, and the extrapolation is our own. The atoms are at rest, so it leaves out phonons, as well as grain boundaries, surfaces, spin–orbit coupling and localisation beyond the cell.", "structures found by": "Three supercells of different shapes each had 68 La and 136 Al sites. In each, 12 random Al atoms were replaced by La. Each cell was shaken and relaxed on the learned potential PET-MAD, and PBEsol then relaxed its atoms and its cell. The disorder is frozen in, and wasn't annealed. We didn't calculate whether the crystal would hold so much, or would hold it in this form, so a real film may instead have other defects, clusters or a second phase.", "our tests": "We compared about 680 of our results with about 3 defects for each 100 sites, in PBEsol, with the dilute limit by another method and program, which they needn't match exactly. In hosts with ample carriers, about 530 defects with no spin gave a median of 0.99 times that limit, with four fifths between 0.78 and 1.22 times, and all between 0.3 and 2.5. Another 70 weak scatterers, whose limit is under 5 µΩ·cm, gave 0.8 to 2.3 times, and 34 that were run with spin 0.2 to 1.9. In semimetals and other hosts with few carriers, 46 gave 0.1 to 3.3 times. That leaves out the cases that we call unresolved and ten whose guests lay in another place, and no larger amount was compared. The functionals share these errors, so their spread is no bound on them.", "lab check": "This method narrowly passed its lab check on crystals. r²SCAN (or PBEsol, for three with moments) was off by a factor of 1.32 on average, where our limit for passing is 1.35, against the measured residual resistivities of 21 crystals with 2 to 26% of vacancies or solutes. It gave 0.6 to 1.3 times the measured value, but 3.5 times for one nitride whose perfect crystal is unstable. It put in the right order all ten pairs that differ only in amount, and whose measured values differ by over 20%. None had interstitials or exchanged atoms, and none was of NiAl, TiN, Ru, Mo, Rh or Ir.", "doubts": ["Some of these results are doubtful; see the notes after them."], "what failed in a cell": ["In r²SCAN: It passed its time limit."], "results": {"r²SCAN": {"the residual resistivity, in µΩ·cm": 144, "the same from each cell alone, µΩ·cm": [147, 140], "the same from η of 0.2 to 0.6 eV, µΩ·cm": 143, "the same for the perfect crystal, which should give zero, µΩ·cm": 8.1, "states at the Fermi level, per eV and atom": 0.58, "the perfect crystal's states there": 0.59}, "PBEsol": {"the residual resistivity, in µΩ·cm": 130, "the same from each cell alone, µΩ·cm": [132, 127], "the same from η of 0.2 to 0.6 eV, µΩ·cm": 130, "the same for the perfect crystal, which should give zero, µΩ·cm": 9.8, "states at the Fermi level, per eV and atom": 0.66, "the perfect crystal's states there": 0.66}, "LDA": {"the residual resistivity, in µΩ·cm": 127, "the same from each cell alone, µΩ·cm": [129, 125], "the same from η of 0.2 to 0.6 eV, µΩ·cm": 127, "the same for the perfect crystal, which should give zero, µΩ·cm": 10.1, "states at the Fermi level, per eV and atom": 0.67, "the perfect crystal's states there": 0.67}}, "the methods' range, as % of their mean": 13, "the resistivity over the number of defects for each 100 of all the sites, µΩ·cm": {"r²SCAN": 24, "PBEsol": 22, "LDA": 22}, "each element's rough share of the states at the Fermi level within the atoms' spheres, in r²SCAN, %": {"La": 83, "Al": 17}, "the relaxed cells, in PBEsol": {"density, g/cm³": 5.09, "the perfect crystal's density, g/cm³": 4.89, "swelling over the perfect crystal with as many sites, % by volume (unsure by 0.5 points or more)": 5.9, "the largest principal strain of any cell against the perfect crystal, at equal volumes, % (unsure by up to 2 points)": 0.5, "rms move of the atoms from their sites, Å": 0.15, "shortest and typical distance from an atom of the first element to the nearest of the second, Å": {"La–La": [2.88, 3.39], "La–Al": [2.96, 3.28], "Al–Al": [2.62, 2.76]}}, "the first cell": {"vectors, Å": [[8.235, -12.335, 4.139], [-16.451, -4.117, 4.086], [-0.026, -8.191, -16.405]], "atoms, Å": [["Al", 5.14, -15.34, -11.19], ["Al", -11.33, -17.54, -5.18], ["Al", -9.26, -19.5, -5.06], ["Al", -9.26, -17.43, -7.15], ["Al", 0.97, -11.25, -11.25], ["Al", 0.92, -9.21, -9.28], ["Al", 2.93, -11.25, -9.33], ["Al", -13.43, -13.31, -7.21], ["Al", -3.1, -17.34, -5.01], ["Al", -0.95, -19.53, -5.02], ["Al", -0.96, -17.32, -7.12], ["Al", 0.98, -15.4, -7.14], ["Al", 0.91, -13.4, -5.1], ["Al", 2.95, -15.5, -5.14], ["Al", 2.93, -13.47, -7.13], ["Al", -10.92, -13.4, -0.78], ["Al", -9.06, -15.36, -0.97], ["Al", -9.2, -13.27, -3.14], ["Al", 4.84, -15.6, -3.22], ["Al", -8.98, -17.29, 0.9], ["Al", -7.21, -11.29, -11.25], ["Al", -7.21, -9.27, -9.23], ["Al", -5.16, -11.29, -9.22], ["Al", -5.18, -9.22, -11.24], ["Al", -3.14, -7.15, -11.27], ["Al", 5.05, -17.54, -5.12], ["Al", -1.11, -7.18, -9.24], ["Al", 7.15, -17.45, -7.13], ["Al", -7.23, -15.38, -7.17], ["Al", -7.22, -13.35, -5.19], ["Al", -5.19, -15.39, -5.14], ["Al", -5.17, -13.34, -7.19], ["Al", -3.13, -11.32, -7.21], ["Al", -3.14, -9.3, -5.22], ["Al", -1.13, -11.36, -5.15], ["Al", -1.13, -9.25, -7.24], ["Al", 0.88, -7.17, -7.3], ["Al", 1.12, -5.17, -5.23], ["Al", -13.37, -9.13, -3.21], ["Al", -7.2, -19.51, -3.04], ["Al", -7.08, -17.44, -1.04], ["Al", -5.13, -19.5, -1.03], ["Al", -5.16, -17.44, -3.06], ["Al", -3.11, -15.43, -3.06], ["Al", -3.03, -13.48, -0.99], ["Al", -1.08, -15.46, -1.03], ["Al", -1.09, -13.39, -3.09], ["Al", 0.94, -11.37, -3.09], ["Al", 1.08, -9.37, -0.96], ["Al", 2.93, -11.23, -0.99], ["Al", 3.08, -9.35, -3.0], ["Al", 0.95, -15.45, 0.97], ["Al", 1.07, -13.47, 3.03], ["Al", -5.31, -3.04, -1.2], ["Al", 2.93, -13.33, 1.01], ["Al", 4.9, -11.1, 0.98], ["Al", 5.02, -9.08, 3.1], ["Al", -9.25, -13.24, 5.09], ["Al", -11.33, -11.27, -7.21], ["Al", -11.31, -9.23, -5.18], ["Al", -9.28, -11.26, -5.19], ["Al", -9.27, -9.27, -7.2], ["Al", -7.25, -7.24, -7.22], ["Al", 0.95, -17.54, -1.05], ["Al", -5.22, -7.26, -5.22], ["Al", 2.97, -17.59, -3.11], ["Al", -7.33, -11.25, -3.25], ["Al", -7.33, -9.13, -1.1], ["Al", -5.26, -9.23, -3.27], ["Al", -3.23, -7.34, -3.28], ["Al", -0.75, -5.13, -3.2], ["Al", -15.33, -7.13, 0.89], ["Al", -15.31, -5.08, 3.05], ["Al", -13.29, -5.08, 0.95], ["Al", -7.06, -15.35, 1.02], ["Al", -7.11, -13.31, 3.1], ["Al", -5.02, -15.42, 3.11], ["Al", -5.03, -13.45, 1.16], ["Al", -3.05, -11.34, 1.1], ["Al", -3.18, -9.16, 3.17], ["Al", -1.02, -9.31, 1.14], ["Al", 1.11, -7.19, 1.19], ["Al", 1.04, -13.31, -13.21], ["Al", 3.08, -15.34, -13.23], ["Al", 3.18, -5.22, 1.27], ["Al", -3.04, -15.46, 5.16], ["Al", -3.1, -21.7, -9.26], ["Al", -9.22, -11.34, -13.29], ["Al", -0.97, -13.61, 5.3], ["Al", 1.16, -19.41, -11.02], ["Al", 1.05, -17.35, -9.14], ["Al", 3.09, -19.42, -9.12], ["Al", 3.1, -17.35, -11.15], ["Al", -11.28, -7.17, -3.13], ["Al", -11.24, -5.15, -1.06], ["Al", -9.24, -7.17, -1.05], ["Al", -9.27, -5.16, -3.13], ["Al", -11.13, -11.33, 1.09], ["Al", -11.08, -9.37, 3.13], ["Al", -9.17, -11.31, 3.1], ["Al", -9.17, -9.23, 1.04], ["Al", -7.2, -7.18, 1.06], ["Al", -7.2, -5.15, 3.12], ["Al", -5.17, -7.21, 3.17], ["Al", -5.23, -5.24, 1.16], ["Al", -3.12, -9.1, -13.23], ["Al", -0.96, -11.25, -13.2], ["Al", -0.83, -9.18, -15.14], ["Al", -7.16, -23.61, -7.07], ["Al", -7.23, -21.55, -5.04], ["Al", -13.41, -11.29, -9.2], ["Al", -5.25, -21.65, -7.13], ["Al", -7.17, -11.26, 5.14], ["Al", -7.24, -17.39, -9.22], ["Al", -5.3, -19.46, -9.28], ["Al", -5.22, -17.38, -11.23], ["Al", -3.13, -15.36, -11.19], ["Al", -3.11, -13.32, -9.2], ["Al", -1.05, -15.32, -9.18], ["Al", -1.04, -13.31, -11.19], ["Al", -11.18, -15.39, -11.11], ["Al", -11.31, -13.31, -9.18], ["Al", -9.24, -15.38, -9.19], ["Al", -9.23, -13.33, -11.23], ["La", -8.17, -16.46, -4.12], ["La", -6.2, -14.4, -2.14], ["La", -12.4, -12.27, -4.32], ["La", -10.21, -10.23, -2.11], ["La", -0.01, -16.42, -4.02], ["La", 1.91, -14.42, -2.1], ["La", -3.1, -19.48, -7.18], ["La", 3.99, -12.27, -4.16], ["La", -10.15, -14.37, 2.13], ["La", -8.11, -12.29, 0.1], ["La", -6.13, -10.21, 2.13], ["La", -11.43, -15.4, -3.0], ["La", -8.05, -16.3, 4.08], ["La", -6.15, -14.39, 6.09], ["La", 5.13, -13.29, -1.2], ["La", 7.09, -15.4, -1.19], ["La", -4.16, -8.24, -8.23], ["La", -2.1, -6.26, -6.17], ["La", -8.25, -20.53, -0.12], ["La", -5.99, -18.46, 2.04], ["La", -4.12, -12.4, -4.18], ["La", -2.07, -10.31, -2.16], ["La", 0.05, -8.36, -4.18], ["La", 2.16, -6.21, -2.05], ["La", -12.2, -8.27, -0.05], ["La", -10.18, -6.12, 2.01], ["La", -13.17, -11.51, -1.25], ["La", -4.09, -16.45, 0.01], ["La", -1.99, -14.51, 2.1], ["La", -0.08, -12.35, -0.03], ["La", 2.09, -10.23, 2.2], ["La", 4.03, -8.09, -0.03], ["La", -10.22, -18.51, -10.15], ["La", 3.88, -12.25, 4.13], ["La", 6.13, -18.39, -10.14], ["La", -8.17, -20.46, -8.12], ["La", -6.28, -18.43, -6.08], ["La", 6.99, -11.38, 3.12], ["La", -8.33, -8.17, -4.2], ["La", -6.26, -6.23, -2.18], ["La", -4.34, -4.18, -4.2], ["La", -1.99, -1.96, -2.19], ["La", -4.24, -8.28, 0.04], ["La", -2.01, -6.24, 2.24], ["La", -5.22, -11.31, -1.04], ["La", 0.2, -4.06, 0.08], ["La", -14.35, -14.38, -10.15], ["La", -3.06, -5.13, -1.13], ["La", -1.05, -7.25, -1.07], ["La", -12.27, -12.24, -12.22], ["La", -10.29, -10.33, -10.23], ["La", -13.26, -7.33, 3.11], ["La", -4.14, -12.38, 4.23], ["La", -2.1, -18.37, -10.15], ["La", 0.01, -16.33, -12.18], ["La", 1.99, -14.35, -10.23], ["La", -1.02, -11.33, 3.4], ["La", -12.32, -16.37, -8.13], ["La", -10.31, -14.32, -6.2], ["La", 0.03, -20.57, -8.23], ["La", 1.95, -18.53, -6.16], ["La", 4.13, -16.37, -8.12], ["La", 6.2, -14.44, -5.94], ["La", -8.15, -4.16, -0.01], ["La", -6.19, -10.2, -14.25], ["La", -8.24, -8.2, 4.14], ["La", -6.2, -14.33, -10.21], ["La", -4.14, -12.34, -12.22], ["La", -2.12, -10.25, -10.27], ["La", 0.0, -8.11, -12.23], ["La", -14.42, -10.24, -6.14], ["La", -3.07, -2.99, 0.91], ["La", -4.17, -20.57, -4.01], ["La", -2.1, -18.51, -2.11], ["La", -4.17, -16.34, -8.21], ["La", -2.13, -14.39, -6.16], ["La", -0.03, -12.29, -8.17], ["La", 1.78, -10.37, -6.21], ["La", -8.24, -12.31, -8.2], ["La", -6.2, -10.32, -6.2]]}, "notes_on_the_results": {"doubts": ["It rests on only 2 of the three cells."]}, "run_times": ["relaxations with the learned potential PET-MAD, and not DFT, 4 runs (204 atoms): 21 to 257 s each on 4 vCPUs (AMD EPYC, Intel Xeon).", "PBEsol relaxation, in VASP, 8 runs (204 atoms): 1,747 to 16,200 s each on 32 vCPUs (AMD EPYC, Intel Xeon).", "single point with optical matrix elements, in VASP, with no result as it passed its time limit, 3 runs: 36,004 s each on 32 vCPUs (AMD EPYC, Intel Xeon).", "PBEsol single point with optical matrix elements, in VASP, 6 runs (204 atoms): 3,232 to 5,635 s each on 32 vCPUs (AMD EPYC, Intel Xeon).", "LDA single point with optical matrix elements, in VASP, 6 runs (204 atoms): 2,407 to 8,765 s each on 32 vCPUs (AMD EPYC, Intel Xeon).", "r²SCAN single point with optical matrix elements, in VASP, 5 runs (204 atoms): 7,909 to 28,414 s each on 32 vCPUs (AMD EPYC, Intel Xeon)."]}